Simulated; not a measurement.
{"formula": "Rb2SrNpS4", "space_group": "P2/m", "property": "refractive index and optical absorption", "method": {"name": "r²SCAN+rVV10 by independent particles, moved to HSE06's gap, without excitons, local fields, phonons or spin–orbit coupling", "program": "dft", "known_error": "We have no test on magnets, and in our tests on 54 other crystals with direct gaps over 1.2 eV, it missed the refractive index measured below the gap by 3% on average."}, "notes": ["Spin–orbit coupling, which is left out, splits a partly filled f shell, and may change the gap and this spectrum markedly.", "The onsets share the error of HSE06's gap. We have no test on such magnets, and in our tests on four magnetic dioxides of actinides HSE06 missed the measured gap by 0.3 eV on average.", "Coordinates of k are in the reciprocal axes of the conventional cell.", "The remaining notes are on the crystal's structure and ground state.", "A partly filled 5f shell has several states in r²SCAN, and a calculation can end in one that is up to 0.1 eV per atom above the lowest, with another gap and another ranking of the magnetic orders.", "The ground state's moments on neptunium are the spins alone, without the orbital moments that spin–orbit coupling brings. The real moments on neptunium, and their order, may be quite different, or they may vanish.", "r²SCAN puts the filled 5f levels of neptunium too high and the empty ones too low, so the real gap may be much wider than r²SCAN's.", "r²SCAN+rVV10 can choose the wrong magnetic order, or give one to a crystal that really has none."], "caution": "Some of these results are doubtful; see the notes after them.", "values": {"refractive_index_at_long_wavelengths": 2.07, "electronic_permittivity": 4.28, "refractive_index_at_589_nm": 2.17, "refractive_index_at_589_nm_by_polarisation": {"at 38° from c": 2.04, "at 20° from a": 2.23, "along b": 2.23}, "birefringence_at_long_wavelengths": 0.143, "birefringence_at_589_nm": 0.191, "abbe_number": null, "onset_of_direct_absorption_at_1_per_μm_eV": 2.67, "onset_above_band_gap_eV": 0.37, "onset_of_direct_absorption_at_10_per_μm_eV": 3.26, "direct_absorption_at_589_nm_per_μm": 0, "efficiency_of_an_ideal_solar_cell_0.5_μm_thick_by_direct_absorption_percent": 6.8}, "structure": {"cell": {"a": 7.357, "b": 4.189, "c": 7.921, "beta": 107.44}, "sites": [["Rb", "1a", 0, 0, 0], ["Rb", "1e", 0.5, 0.5, 0], ["Sr", "1f", 0, 0.5, 0.5], ["Np", "1g", 0.5, 0, 0.5], ["S", "2m", 0.2615, 0, 0.6975], ["S", "2n", 0.2877, 0.5, 0.3062]], "relaxed_in": "r²SCAN+rVV10", "starting_structure": "a calculated one from the Alexandria database"}, "ground_state": {"method": "r²SCAN+rVV10", "program": "dft", "energy_above_hull_meV_per_atom": 14, "magnetic_order": "ferromagnetic", "kind_of_order_is_decided_in_this_method": false}, "notes_on_the_results": {"notes": ["Every transition is moved up by 1.59 eV, which makes the least direct gap 2.65 eV, as in HSE06. The band gap in HSE06 is 2.30 eV, and without phonons nothing is absorbed between the two.", "The transition across r²SCAN+rVV10's least direct gap, at the zone-boundary point k = (0.5, 0.5, 0), is forbidden or nearly so: its Kane energy 2|p|²/m is under 0.01 eV. No transition at that point up to 3.0 eV higher has a mean Kane energy of 1 eV.", "Some polarisation reaches 1 per μm at 2.66 eV, and at 3.02 eV all of them do, a spread of 0.36 eV. The first polarisation lies along a and the last nearly perpendicular to the ab plane, 83° apart. In between, the strongest absorption falls back to 1.9 per μm, at 2.97 eV.", "Up to 10 eV, the mean ε₂, smoothed by 0.1 eV, has peaks of 1.3 at 3.3 eV, 1.6 at 3.8 eV and 4.1 at 6.8 eV.", "The mean index rises by 0.1102 from 656 to 486 nm, for an Abbe number of 10.6, which doesn't count, since the crystal absorbs at or near those wavelengths.", "Sunlight (AM1.5G) offers 9.0 mA/cm² above the band gap of 2.30 eV, of which a film 500 nm thick on a mirror, with no reflection at its front, absorbs 3.8 by direct transitions. With only the radiative loss of a perfect absorber with that gap, a film's efficiency would be 6.8%. With so indirect a gap a real film also absorbs with a phonon's help, as silicon does, and could be far more efficient. That is as uncertain as the absorption near the edge.", "The shift exceeds the gap that it corrects, so the strength of the absorption near the edge is uncertain. Where that absorption is strong, the index is uncertain too, even at long wavelengths. In a magnet one shift for all transitions is crude, and those within an ion's own shell, which colour many such crystals, are missing. With Np, spin–orbit coupling could lower the edge by anything from almost nothing to about 1.2 eV, and no value from this spectrum is corrected for that. If p, d or f levels of Np form a band edge, spin–orbit coupling mixes them, which can brighten a weak or forbidden transition, though not one that parity forbids, and can shrink the spread between polarisations. r²SCAN+rVV10 misplaces the f levels of Np, so the transitions from or to them are unreliable.", "The remaining notes are on the crystal's structure and ground state.", "The magnetic order is undecided, since the lowest states are too close to rank with confidence."]}, "run_times": {"this_property": ["HSE06 single point with band energies, 2 runs (8 atoms, 45 k-points, bands at 8 k-points, spin-polarised): 2.0 to 4.6 min each on 16 vCPUs.", "PBEsol+U single point, 2 runs (8 atoms, 12 k-points, spin-polarised): 17 to 42 s each on 4 vCPUs (Intel Xeon).", "PBEsol+U search for the lowest filling of the orbitals (8 atoms, 12 k-points, spin-polarised, light settings): 2.5 min on 4 vCPUs (Intel Xeon).", "r²SCAN+rVV10 single point with independent-particle optics, 2 runs (8 atoms, 160 k-points, spin-polarised): 54 s (1 k-point for the optics, 31 empty bands) and 6.0 min (59 empty bands, k·p interpolation between the k-points) on 16 vCPUs (Intel Xeon).", "Together these used 3.8 vCPU-hours."]}}